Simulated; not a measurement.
{"formula": "Cu2MgSi4O12", "space_group": "P-1", "property": "elastic stiffness", "method": {"name": "r²SCAN, from the stresses under strains of about 1% with the atoms relaxed, at 0 K", "program": "dft", "known_error": "In our tests of r²SCAN on semiconductors and insulators without moments, the bulk modulus was typically 6% from the measured one (167 crystals), and the shear modulus 4%, mostly too high (57)."}, "notes": ["The constants are the independent ones, in Voigt's notation, with x along a and y in the plane of a and b.", "The first three moduli are a polycrystal's, as Hill's means of Reuss's and Voigt's bounds, and they give the sound speeds and the Debye temperature. The hydrostatic bulk modulus is a single crystal's, in the limit of zero pressure. The minimum conductivity is Cahill's estimate of what vibrations alone would carry in the same solid fully disordered, at high temperature, and isn't the crystal's.", "An elastically stable crystal can still have unstable vibrations.", "The remaining notes are on the crystal's structure and ground state.", "In our tests on oxides and fluorides of Cu or Ag that is beyond divalent, the gap in r²SCAN was typically 45 to 65% narrower than HSE06's, which may itself be too wide."], "caution": "Some of these results are doubtful; see the notes after them.", "structure": {"cell": {"a": 5.253, "b": 5.651, "c": 7.138, "alpha": 83.54, "beta": 81.29, "gamma": 84.2}, "sites": [["Cu", "2i", 0.4899, 0.1773, 0.8139], ["Mg", "1a", 0, 0, 0], ["Si", "2i", 0.2277, 0.4121, 0.1978], ["Si", "2i", 0.2939, 0.7911, 0.6174], ["O", "2i", 0.0576, 0.6212, 0.6873], ["O", "2i", 0.2366, 0.0127, 0.7515], ["O", "2i", 0.2513, 0.686, 0.0989], ["O", "2i", 0.2675, 0.2188, 0.0387], ["O", "2i", 0.2987, 0.8943, 0.3977], ["O", "2i", 0.4453, 0.3728, 0.3394]], "relaxed_in": "r²SCAN", "starting_structure": "a calculated one from the Materials Project"}, "values": {"bulk_modulus_GPa": 94.0, "shear_modulus_GPa": 58.6, "young_modulus_GPa": 146, "poisson_ratio": 0.24, "elastically_stable": true, "elastic_constants_GPa": {"C11": 279, "C12": 60.1, "C13": 62.0, "C22": 136, "C23": 54.7, "C33": 208, "C44": 48.6, "C55": 74.8, "C66": 70.0, "C14": -18.3, "C15": -24.3, "C16": 56.4, "C24": 11.8, "C25": -0.8, "C26": 38.5, "C34": 27.0, "C35": -36.4, "C36": 10.9, "C45": 13.1, "C46": 5.9, "C56": -12.0}, "density_g_per_cm3": 3.65, "hydrostatic_bulk_modulus_GPa": 79.6, "bulk_modulus_bounds_GPa": [79.6, 108], "shear_modulus_bounds_GPa": [48.8, 68.4], "universal_anisotropy_index": 2.4, "bulk_over_shear_modulus": 1.6, "young_moduli_along_x_y_z_GPa": [196, 99.0, 137], "linear_compressibilities_along_x_y_z_per_TPa": [2.62, 6.77, 3.18], "longitudinal_sound_speed_km_per_s": 6.87, "transverse_sound_speed_km_per_s": 4.01, "mean_sound_speed_km_per_s": 4.44, "debye_temperature_K": 597, "minimum_lattice_thermal_conductivity_W_per_m_K": 1.7}, "ground_state": {"method": "r²SCAN", "program": "dft", "energy_above_hull_meV_per_atom": 65, "magnetic_order": "none"}, "notes_on_the_results": {"notes": ["The crystal is so anisotropic that its polycrystal's moduli are only a rough guide."]}, "run_times": {"this_property": ["r²SCAN relaxation in a fixed cell for the elastic constants, 13 runs (19 atoms, 96 k-points): from 10 s (3 steps) to 21 s (5 steps) on 16 vCPUs (AMD EPYC), summing to 3.5 min."]}}